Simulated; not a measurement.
{"formula": "CaLa2InN", "space_group": "P4/mmm", "property": "electric field gradients and quadrupole couplings", "method": {"name": "r²SCAN+rVV10", "program": "dft", "known_error": "In our tests on 74 crystals, 83 quadrupole couplings of various elements lay typically 10% from the measured ones, and within 25% four times in five, though small ones can be far off."}, "notes": ["The gradients are for atoms at rest. Vzz is the tensor's principal value of largest size. A coupling is the size of eQVzz/h, for the isotope's tabulated quadrupole moment Q (Stone, IAEA, INDC(NDS)-0833, 2021).", "Spin–orbit coupling is left out, which can move the gradients at and beside In. In our tests it moved some heavy elements' by next to nothing, and Bi's in Bi₂Se₃ by over half."], "caution": "Some of these results are doubtful; see the notes after them.", "values": {"sites": {"Ca": {"Vzz_1e21_V_per_m2": -5.9, "asymmetry": 0.0, "isotope": "43Ca", "quadrupole_coupling_size_MHz": 5.82, "highest_NQR_line_MHz": 1.25}, "La": {"Vzz_1e21_V_per_m2": -24.4, "asymmetry": 0.18, "isotope": "139La", "quadrupole_coupling_size_MHz": 121, "highest_NQR_line_MHz": 26.0}, "In": {"Vzz_1e21_V_per_m2": 0.97, "asymmetry": 0.0, "Vzz_axis": "along c", "isotope": "115In", "quadrupole_coupling_size_MHz": 18.1, "highest_NQR_line_MHz": 3.02}, "N": {"Vzz_1e21_V_per_m2": 1.98, "asymmetry": 0.0, "isotope": "14N", "quadrupole_coupling_size_MHz": 0.978, "highest_NQR_line_MHz": 0.734}}}, "structure": {"cell": {"a": 5.11, "c": 4.942}, "sites": [["Ca", "1a", 0, 0, 0], ["La", "2e", 0, 0.5, 0.5], ["In", "1c", 0.5, 0.5, 0], ["N", "1b", 0, 0, 0.5]], "relaxed_in": "r²SCAN+rVV10", "starting_structure": "a calculated one from the Alexandria database"}, "ground_state": {"method": "r²SCAN+rVV10", "program": "dft", "energy_above_hull_meV_per_atom": 0, "magnetic_order": "none"}, "notes_on_the_results": {"notes": ["By Löwdin's projections, In's p orbital along the axis of Vzz holds 0.82 electrons, and the two across it 0.92 each on average. These counts move charge from anions to cations, so they compare only between sites with like neighbours, and to about 0.03 electron. In our tests an imbalance of under 0.2 electron followed the gradient poorly.", "At Ca, La and N, a coarser mesh of k-points may change the gradient by up to a quarter, or by 0.04 × 10²¹ V/m² where it is small."]}, "run_times": {"this_property": ["r²SCAN+rVV10 single point with electric field gradients (5 atoms, 3,168 k-points): 10 s on 16 vCPUs (AMD EPYC).", "r²SCAN+rVV10 single point with electric field gradients (5 atoms, 1,458 k-points): 19 s on 4 vCPUs (AMD EPYC).", "r²SCAN+rVV10 single point (5 atoms, 686 k-points): 15 s on 4 vCPUs (AMD EPYC).", "Together these used 4.9 vCPU-minutes."]}}